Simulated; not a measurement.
{"formula": "ScNi2Ga", "space_group": "P6_3/mmc", "property": "orbital make-up of the electronic states", "method": {"name": "r²SCAN, with Löwdin's projections of the states", "program": "our DFT code", "known_error": "In our tests on 61 crystals, our DFT code and VASP agreed within 0.05 eV on a centre and 1 point on a share nine times in ten, but another choice of orbitals often changes a share by 10 to 60% of itself, and typically moves a centre by 0.1 eV, or by 0.3 for an early metal's d and 0.7 for a metal's p."}, "notes": ["Our DFT code projects the states on free atoms' orbitals, made orthogonal by Löwdin's method, and our own script averages over energy, so counts and shares are approximate.", "A shell's centre is the mean energy of the middle 80% of its filled states, over all its element's atoms, and its marks are the means around their 10% and 90% points. Its count includes its share of the bonds, so a formally empty shell has one too.", "Energies are from the Fermi level, and states are counted down to −12 eV, or −17 for Sc 3d, Ga 4s and Ga 4p. A shell may have gaps between its marks, so its centre is a mean and needn't be a level. Weight in a distant band can pull a mark far out, and the centre too.", "Densities of states are of both spins, and are converged to about 5%, except beside narrow peaks and in dips. Those at the Fermi level are averaged over about 0.1 eV, so beside a steep edge they take in its tail.", "The rest of the states lies in shells that aren't named, such as most elements' outer s, or in no orbital, as between the atoms. Most metals' empty p shells aren't projected on, so their neighbours' counts and shares take in part of that weight.", "The d shell of Sc is wide enough to take in part of the neighbours' states, so its weight in the filled states and at the Fermi level can be too high."], "values": {"filled_shells": {"Sc 3d": {"electrons_per_atom": 1.9, "centre_eV": -2.13, "lower_mark_eV": -5.3, "upper_mark_eV": -0.3}, "Ni 3d": {"electrons_per_atom": 8.9, "centre_eV": -1.88, "lower_mark_eV": -3.1, "upper_mark_eV": -0.9}, "Ga 4s": {"electrons_per_atom": 1.3, "centre_eV": -7.12, "lower_mark_eV": -8.7, "upper_mark_eV": -2.8}, "Ga 4p": {"electrons_per_atom": 2.6, "centre_eV": -3.16, "lower_mark_eV": -5.5, "upper_mark_eV": -0.5}}, "states_at_the_fermi_level_per_eV_per_atom": 0.71, "mean_states_per_eV_per_atom_in_ranges_from_the_fermi_level": {"−1.5 to 0 eV": 1.32, "−0.3 to 0 eV": 0.7, "0 to 0.3 eV": 0.66, "0 to 1.5 eV": 0.51}, "shares_at_the_fermi_level_percent": {"Ni 3d": 33, "Sc 3d": 26, "Ga 4p": 25, "Ga 4s": 1, "the rest": 15}, "states_at_the_fermi_level_per_eV_per_atom_of_its_element": {"Sc 3d": 0.74, "Ni 3d": 0.46, "Ga 4s": 0.033, "Ga 4p": 0.71}}, "structure": {"cell": {"a": 4.047, "c": 8.042}, "sites": [["Sc", "2c", "1/3", "2/3", 0.25], ["Ni", "4f", "1/3", "2/3", 0.58], ["Ga", "2a", 0, 0, 0]], "relaxed_in": "r²SCAN", "starting_structure": "a calculated one from the Open Quantum Materials Database"}, "ground_state": {"method": "r²SCAN", "program": "our DFT code", "energy_above_hull_meV_per_atom": 19, "magnetic_order": "none"}, "notes_on_the_results": {"notes": ["Within 1.5 eV of the Fermi level the density of states, per eV and atom and averaged over about 0.1 eV, is highest (2.73) at −1.25 eV. It stays above half of that from −2.73 to −0.98 eV, which reaches beyond those 1.5 eV. Within 1.5 eV of the Fermi level it is lowest (0.22) at +0.70 eV."]}, "run_times": {"this_property": ["Our DFT code, r²SCAN single point with density of states (8 atoms, 500 k-points, 2,888-point k-mesh for the density of states): 25 s on 4 vCPUs (AMD EPYC)."]}}